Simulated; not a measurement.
{"formula": "InSn2Se3", "space_group": "I4/mmm", "property": "Bader charges", "method": {"name": "r²SCAN+rVV10, with Bader's analysis of the density", "program": "our DFT code", "known_error": "In our tests on over 100 crystals, our DFT code's and VASP's mean charges of an element differed by 0.01 e in the median, and by about 0.3 e at most, in perchlorates, where our DFT code's match a calculation with all the electrons."}, "notes": ["A Bader charge is not an oxidation state: in a salt it's usually smaller, and in an alloy it also counts how the atoms share the space.", "Our own script averages the atoms' charges, and gives any maximum of the density on a bond between two like atoms of a non-metal or metalloid to those atoms.", "Electrons between the atoms, as in an electride, count as an atom's unless the density has a maximum there.", "The values leave out spin–orbit coupling."], "values": {"mean_charges_e": {"In": 0.87, "Sn": 0.92, "Se": -0.9}, "mean_basin_volumes_Å3": {"In": 21.7, "Sn": 23.2, "Se": 29.7}}, "structure": {"cell": {"a": 4.191, "c": 17.885}, "sites": [["In", "2a", 0, 0, 0], ["Sn", "4e", 0, 0, 0.3333], ["Se", "2b", 0, 0, 0.5], ["Se", "4e", 0, 0, 0.165]], "relaxed_in": "r²SCAN+rVV10", "starting_structure": "a calculated one from the Alexandria database"}, "ground_state": {"method": "r²SCAN+rVV10", "program": "our DFT code", "energy_above_hull_meV_per_atom": 72, "magnetic_order": "none"}, "run_times": {"this_property": ["Our DFT code, r²SCAN+rVV10 single point with Bader charges (6 atoms, 576 k-points): 11 s on 4 vCPUs (AMD EPYC)."]}}